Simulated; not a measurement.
{"step": "IrCl(CO)3* + Si(CH3)3* → Ir(CO)3* + SiCl(CH3)3*", "face": "Ir(111)", "about": "Part of a network of reactions for the thermal atomic layer deposition of Ir on itself. The slab was cut from the crystal at rev-vdW-DF2's lattice (a = 3.859 Å), and is 11.1 Å thick, with its lowest 67% of atoms held. In rev-vdW-DF2's tests of this slab with Cl, CO and an adatom, a finer k-mesh than the energies' moved an energy of adsorption by up to 0.02 eV (1.0%), a wider cell (where the site was the same) by 0.05 eV (2.3%), and more held layers by 0.06 eV (2.9%), where the percentages are of those energies' mean size.", "method": "Plane-wave PAW DFT in our DFT code. rev-vdW-DF2 made the structures and vibrations, from starts that learned potentials proposed, and r²SCAN+rVV10, optB88-vdW and RPBE are single points on those structures. optB88-vdW is close kin to rev-vdW-DF2, so their agreement shows little, and RPBE has no dispersion, so it binds large fragments too weakly. A star marks what is adsorbed. Each fragment is alone in its cell on a clean face, where a film that grows is crowded and rough. Energies are electronic, with no zero-point energy unless they say so. The slab is Ir150, with its lowest 100 atoms held, in a cell of 1.61 nm² by 30 Å, with a dipole correction. Its k-mesh is 2×2 shifted for structures and 3×3 shifted for energies, which are extrapolated from a Gaussian smearing of 0.2 eV. Each energy had a search for lower electronic states. rev-vdW-DF2's also tested for a magnet, and the other methods have spin only where it found one. Wavenumbers are with the slab held still, so by the reduced mass the stretch of a bond to one of its atoms is too low, by up to about half where that atom is much the lighter. Reactants and products are each at their lowest found, and apart, from runs that aren't among those timed here. For a metal complex that any cycle doses, a whole silane, H2, O2, O3 and N2O, that is only among the forms in which it lands from the gas. Atoms count as bonded within 1.22 times the sum of their covalent radii plus 0.1 Å, and hollows of different stacking aren't told apart.", "search": "The learned potential PET-MAD began 18 scans and 40 guesses with the bonds half made, and refined the lowest, which it also tried at 24 other places. Another learned potential climbed from 32 copies of the lowest tops. DFT tried 3 of the lowest paths, and a lower one may exist. Moves between sites and conformers are taken to be faster than the step. One calculator jumped between all these structures, which is the likely cause of any warning on its trajectory's energy.", "known_errors": ["Against 15 barriers of small molecules on Ru, Rh, Ir and NiAl, derived from measurements (three are those of functionals that match molecular beams, one of them RPBE), the mean absolute error was 0.41 eV (46% of the mean size) in rev-vdW-DF2, 0.50 (55%) in r²SCAN+rVV10, 0.35 (39%) in optB88-vdW and 0.16 (18%) in RPBE. On average rev-vdW-DF2 put the 7 from the gas 0.56 eV (77%) too low, the 5 splittings on the surface 0.29 eV (31%) too low and the 3 recombinations 0.28 eV (22%) too high. In rev-vdW-DF2, 29 differences between them of over 0.2 eV (0.87 on average) were 58% off, and 86% had the right sign. So rev-vdW-DF2 missed our pass mark (0.2 eV and 25%, with differences under 50% off and 85% right in sign). RPBE met it. Trends between faces are barely tested. No measured case had a halogen, a precursor or a large ligand, or was on Mo or a silicide.", "In all 26 whole reactions that were checked against tabulated enthalpies (of metal halides, carbonyls and RuO₄), all four methods put the way from the gaseous precursor to the film too far uphill, by a mean 1.6 to 1.9 eV a molecule (47% to 57% of the mean size). Their spread doesn't show this error, and how it's shared among the steps is unknown.", "A random 162 steps were searched again on PET-MAD alone, about three times as hard and from another seed. In rev-vdW-DF2 its top was over 0.1 eV lower (about 14% of a typical barrier) in 24, and that much higher in 11. Only 10 of the lower ones were converged saddles that lead to the products, and those were at most 0.5 eV lower.", "As a test of the program alone, VASP made r²SCAN+rVV10 single points on the same structures for 1099 steps of smaller fragments without spin. Its barriers differed from our DFT code's by a mean 0.004 eV (0.6% of their mean size), and by at most 0.03."], "outcome": "The top is a saddle that was converged on DFT's forces, with a negative curvature along its mode. DFT relaxations from its two sides gave the structures before and after it. Those could stop at 0.05 eV/Å, so either may be a shelf and no true minimum.", "top_above_the_reactants_eV": {"rev-vdW-DF2": 1.3, "r²SCAN+rVV10": 1.52, "optB88-vdW": 1.3, "RPBE": 1.26, "range": "0.26 eV, 19% of their mean size (0.22 eV without RPBE)"}, "reaction_energy_eV": {"rev-vdW-DF2": 0.52, "r²SCAN+rVV10": 0.73, "optB88-vdW": 0.47, "RPBE": -0.13, "range": "0.86 eV, 186% of their mean size (0.26 eV without RPBE)", "signs": "differ, but only by RPBE's"}, "rates": {"about": "By transition-state theory, at kT/h over the highest in free energy of the top and the two sides, with no tunnelling, diffusion or count of equivalent paths. Where two fragments meet, a constant is per site, and is to be multiplied by both coverages. The adsorbate's atoms vibrate harmonically on a rigid slab, with imaginary modes and those under 50 cm⁻¹ raised to that, which understates the entropy of what is loosely bound.", "°C": [200, 300, 400], "forward": {"rev-vdW-DF2_zero_point_change_to_the_top_eV": -0.01, "rev-vdW-DF2_prefactor_over_the_top_at_300_°C_per_s": "5.1e+12", "log10_rate_constant_per_s": {"rev-vdW-DF2": [-1.0, 1.4, 3.1], "r²SCAN+rVV10": [-3.4, -0.6, 1.4], "optB88-vdW": [-1.1, 1.4, 3.1], "RPBE": [-0.6, 1.7, 3.4], "range": [2.8, 2.3, 2.0], "range_without_RPBE": [2.4, 2.0, 1.7]}}, "backward": {"rev-vdW-DF2_zero_point_change_to_the_top_eV": -0.03, "rev-vdW-DF2_prefactor_over_the_top_at_300_°C_per_s": "2.2e+11", "log10_rate_constant_per_s": {"rev-vdW-DF2": [3.3, 4.7, 5.7], "r²SCAN+rVV10": [3.2, 4.6, 5.6], "optB88-vdW": [2.7, 4.2, 5.3], "RPBE": [-3.2, -0.7, 1.1], "range": [6.5, 5.4, 4.6], "range_without_RPBE": [0.6, 0.5, 0.4]}}}, "in_rev-vdW-DF2": {"apart": {"IrCl(CO)3*": "Ir to 3 Ir; C to 1 Ir (×2); Cl to 1 Ir", "Si(CH3)3*": "Si to 1 Ir", "Ir(CO)3*": "Ir to 3 Ir; C to 1 Ir", "SiCl(CH3)3*": "Cl to 1 Ir"}, "along_the_path": {"before": {"eV_against_the_top_on_the_structures_mesh": -1.16, "parting_Ir1–Cl8_Å": 2.59, "forming_Cl8–Si13_Å": 3.85, "bonded": "Ir to 3 Ir; C to 1 Ir (×2); Cl to 1 Ir; Si to 1 Ir"}, "top": {"eV_against_the_top_on_the_structures_mesh": 0.0, "parting_Ir1–Cl8_Å": 3.42, "forming_Cl8–Si13_Å": 2.56, "bonded": "Ir to 3 Ir; C to 1 Ir (×2); Cl to 1 Ir"}, "after": {"eV_against_the_top_on_the_structures_mesh": -0.78, "parting_Ir1–Cl8_Å": 3.43, "forming_Cl8–Si13_Å": 2.19, "bonded": "Ir to 3 Ir; C to 1 Ir (×2); Cl to 1 Ir"}}, "at_the_top": {"bonds_to_the_slab_Å": {"Ir1–Ir(s)": [2.6, 2.75, 2.77], "C4–Ir(s)": [2.03], "C6–Ir(s)": [2.02], "Cl8–Ir(s)": [2.37]}, "own_bonds_Å": {"Ir1–C2": 1.87, "C2–O3": 1.16, "Ir1–C4": 2.0, "C4–O5": 1.18, "Ir1–C6": 2.02, "C6–O7": 1.18, "Cl8–Si13": 2.56, "C9–Si13": 1.88, "Si13–C14": 1.87, "Si13–C18": 1.89}, "bader_charge_e": -0.19, "bader_charges_e": {"Ir1": 0.4, "C2": 0.92, "O3": -1.09, "C4": 0.82, "O5": -1.08, "C6": 0.82, "O7": -1.08, "Cl8": -0.46, "C9": -0.7, "Si13": 2.45, "C14": -0.74, "C18": -0.7}, "work_function_eV": {"clean": 5.75, "with_it": 5.43}, "d_band_centre_of_the_bonded_atoms_when_clean_eV": -2.13, "largest_move_of_a_slab_atom_Å": 0.19, "wavenumbers_cm-1": "144i 39 40 50 57 61 66 69 74 78 96 105 116 130 165 173 195 209 221 226 228 239 284 319 389 393 403 414 440 462 492 495 503 589 638 671 681 710 752 799 828 843 1191 1233 1244 1359 1363 1378 1395 1403 1409 1774 1788 1980 2856 2918 2929 2940 2990 3010 3013 3035 3040", "structure_Å": "Ir1 0.00 0.00 2.24; C2 -0.03 -0.73 3.97; O3 -0.05 -1.21 5.02; C4 1.60 1.21 2.17; O5 2.28 1.72 2.99; C6 -1.51 1.34 2.18; O7 -2.09 1.95 3.01; Cl8 -3.06 -1.52 2.40; C9 -4.82 -2.24 4.61; H10 -4.70 -3.29 4.32; H11 -3.86 -1.87 5.00; H12 -5.57 -2.20 5.41; Si13 -5.48 -1.21 3.17; C14 -5.39 0.64 3.47; H15 -4.41 1.08 3.26; H16 -5.61 0.79 4.55; H17 -6.16 1.16 2.89; C18 -7.27 -1.78 3.08; H19 -7.88 -1.17 2.39; H20 -7.38 -2.84 2.82; H21 -7.67 -1.63 4.10; Ir(s) -0.02 -1.34 0.01; Ir(s) -1.45 1.14 0.17; Ir(s) 1.40 1.12 0.16; Ir(s) -2.80 -1.30 0.05"}}, "notes": ["SiCl(CH3)3* is taken as it lands from the gas, with no full bond from its Si to the slab. A form with one may be much lower, and may be the one in which it lands on another face.", "Whatever has over nine atoms other than H is in a wider cell than the rest. Each energy is taken against its own cell's clean slab."], "run_times": ["a search for a fragment's poses with the learned potential PET-MAD (158 atoms): 2,455 s on 16 vCPUs (AMD EPYC).", "a search for a step's saddles with the learned potential PET-MAD (171 atoms): 4,985 s on 16 vCPUs (Intel Xeon).", "rev-vdW-DF2 search for a saddle and its ends in our DFT code, with the learned potential PET-MAD choosing the steps, 2 runs (171 atoms): 5,294 to 8,918 s each on 16 vCPUs (Intel Xeon).", "rev-vdW-DF2 relaxation of a slab in our DFT code (150 atoms): 177 s on 16 vCPUs (AMD EPYC).", "a run of our DFT code that needed more memory, 2 runs (150 to 171 atoms): 260 to 337 s each on 16 vCPUs (AMD EPYC).", "rev-vdW-DF2 single point on a slab in our DFT code, with a search for lower electronic states, 2 runs (150 to 171 atoms): 962 to 1,925 s each on 32 vCPUs (AMD EPYC, Intel Xeon).", "r²SCAN+rVV10 single point on a slab in our DFT code, with a search for lower electronic states, 2 runs (150 to 171 atoms): 475 to 725 s each on 16 vCPUs (AMD EPYC).", "optB88-vdW single point on a slab in our DFT code, with a search for lower electronic states, 2 runs (150 to 171 atoms): 189 to 604 s each on 16 vCPUs (AMD EPYC, Intel Xeon).", "RPBE single point on a slab in our DFT code, with a search for lower electronic states, 2 runs (150 to 171 atoms): 123 to 275 s each on 16 vCPUs (AMD EPYC, Intel Xeon).", "rev-vdW-DF2 single point on a slab in our DFT code, with a search for lower electronic states (150 atoms): 111 s on 16 vCPUs (AMD EPYC).", "searches for saddles and their ends with a learned potential, and not DFT (171 atoms): 37 s on one shared H100.", "rev-vdW-DF2 force constants of an adsorbate by finite differences in our DFT code, 4 runs (171 atoms): 2,041 to 7,564 s each on 16 vCPUs (AMD EPYC, Intel Xeon)."]}